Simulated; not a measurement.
{"formula": "PbTiO3", "space_group": "P4mm", "property": "a dopant's or impurity's charge states, levels and formation energy", "of": {"defect": "Cu on Ti's site"}, "series": ["Guests on Ti's site in PbTiO3 (P4mm)", "Cu on Ti's site in different crystals"], "results": {"r²SCAN": {"method": {"name": "r²SCAN supercell at one k-point, searched from several starting structures in PBEsol, corrected for its size, and set against HSE06's band edges, with the energies of the states that are stable or nearly so from a larger supercell of 115 atoms", "program": "VASP 6.6.1 for the supercells and the alignment of the band edges, and our DFT code for the host's permittivities, gap in HSE06 and competing phases, with our own scripts for the search, the relaxations and the size correction", "known_error": "As it's run here, against 45 measured levels of 3d metals on a site (19 in Si or Ge), this method was 0.21 eV off on average, or 17% of the gap (101% at worst), and mostly too high, where guessing mid-gap is 24% off. Any that it didn't find in the gap (8) count as at its edge. That missed our pass mark, since it often mistook the change from one guest to another. As it's run here, 30 levels of 3d metals were 0.19 eV from measured ones on average, or 22% of their mean depth, and mostly too high. Any that it didn't find in the gap (1) count as at its edge. The tests of the method as it's run here weren't blind: the calculation, and our rules for which values count, were refined after results on those cases had been seen, though nothing was fitted to them. With earlier builds and no larger supercell, a blind test passed our mark on 28 levels of Ti to Cu, nearly all in tetrahedral semiconductors, whose depths were 0.18 eV from measured ones on average (21% of the mean depth), though both in gaps of over 3.5 eV were 0.8 eV too high. Formation energies were checked only for 8 interstitial 3d metals in Si, and were 0.43 eV (16%) from measured ones on average, and mostly too low.", "formation_energies": "They are VASP's, all raised by 0.07 eV, which is our DFT code's difference from it on single points at a charge of −2, each with its own elements. That is because VASP's PAW files here are lighter."}, "values": {"host_band_gap_in_HSE06_eV": 3.06, "stable_charges": null, "transition_levels": [{"charges": "0/-1", "above_valence_band_eV": null, "below_conduction_band_eV": null}, {"charges": "-1/-2", "above_valence_band_eV": 0.69, "below_conduction_band_eV": 2.37}, {"charges": "-2/-3", "above_valence_band_eV": 2.08, "below_conduction_band_eV": 0.97}], "formation_energy_with_fermi_level_at_valence_band_top_eV": {"0": null, "-1": 2.59, "-2": 3.28, "-3": 5.36}, "formation_energy_with_fermi_level_in_mid_gap_eV": 0.22, "growth_for_these_energies": {"favours_the_defect": "most", "chemical_potentials_from_elements_at_0_K_eV": {"Cu": -0.47, "Ti": -8.05}, "in_equilibrium_with": ["O₂ gas at 1000 K and 1 bar", "solid CuO from the Materials Project", "solid PbO from the Materials Project"]}, "unpaired_electrons": {"-1": 2, "-2": 1, "-3": 0}, "capture_of_a_carrier": {"charge_before": -3, "captures": "hole", "zero_phonon_line_eV": 2.08, "relaxation_energy_eV": 0.85, "mean_phonon_energy_meV": 53, "huang_rhys_factor": 16.1, "classical_barrier_to_nonradiative_capture_eV": 0.45, "emission_peak_if_radiative_eV": 1.24, "emission_width_at_300_K_eV": 0.57}}, "bader_charges": {"method": "Bader's partition of r²SCAN's density in our DFT code, on VASP's structures and spins, in units of e. They are usually much smaller than formal charges.", "by_the_cell's_charge": {"+1": {"guest": 1.44, "atom_that_it_replaces": 2.28, "nearest_neighbours": [{"element": "O", "count": 5, "mean_charge": -1.14, "in_the_perfect_crystal": -1.25}]}, "−1": {"guest": 1.42, "atom_that_it_replaces": 2.28, "nearest_neighbours": [{"element": "O", "count": 5, "mean_charge": -1.19, "in_the_perfect_crystal": -1.25}]}, "−2": {"guest": 1.22, "atom_that_it_replaces": 2.28, "nearest_neighbours": [{"element": "O", "count": 5, "mean_charge": -1.25, "in_the_perfect_crystal": -1.25}]}, "−3": {"guest": 0.82, "atom_that_it_replaces": 2.28, "nearest_neighbours": [{"element": "O", "count": 5, "mean_charge": -1.25, "in_the_perfect_crystal": -1.25}]}}}, "second_code": {"method": "Our DFT code repeated the stable states in r²SCAN as single points on VASP's structures and spins, with its own PAW files and its own energies of the elements. It then searched each for a lower electronic state, with the spin free and the atoms held. The structures, the band edges, any change in a larger supercell and any hydrogen-like estimate are taken from the first calculation, so those aren't checked.", "levels_above_valence_band": {"(−1/−2)": {"VASP_eV": 0.69, "dft_eV": 0.72, "difference_as_percent_of_the_gap": 1.1}, "(−2/−3)": {"VASP_eV": 2.08, "dft_eV": 2.11, "difference_as_percent_of_the_gap": 0.9}}, "formation_energy_from_the_elements_in_mid_gap": {"VASP_eV": 7.73, "dft_eV": 7.8, "difference_as_percent": 0.9}, "search_by_charge": {"+1": "It found no state more than 0.05 eV lower.", "−1": "It found no state more than 0.05 eV lower.", "−2": "It found no state more than 0.05 eV lower.", "−3": "It found no state more than 0.05 eV lower."}}, "g0w0": {"method": "Our DFT code ran G₀W₀ from r²SCAN, without spin–orbit coupling, on the host's own cell, with a k-mesh of 4×4×3, and on the defect's closed shells, with the supercell's 60 sites and one k-point. A closed shell's quasiparticle gives the level with the atoms held, and our own code corrects that for the cell's size, taking its charge as a point. VASP's energy of the relaxation that follows is added where an electron leaves, and subtracted where one arrives. A level that takes several electrons at once is the mean of its steps. These levels weren't converged in the cell's size or checked against measurements, and a d or f level can depend strongly on the functional from which G₀W₀ starts.", "host's_gap_eV": 3.33, "levels": {"(−2/−3)": {"r²SCAN's_level_as_percent_of_HSE06's_gap": 68, "doubt": "Our DFT code warned of this quasiparticle, or it mixes several of r²SCAN's orbitals.", "G₀W₀'s_level_above_its_valence_band_eV": 3.06, "as_percent_of_its_gap": 92, "steps": [{"from_charge": -3, "to_charge": -2, "G₀W₀'s_level_with_the_atoms_held_eV": 2.14, "r²SCAN's_relaxation_energy_eV": 0.85, "change_in_a_larger_supercell_eV": 0.07}]}}}}, "HSE06": {"method": {"name": "HSE06 supercell at one k-point, with the atoms relaxed from where r²SCAN left them after a search in PBEsol, and also from where the other hybrid did, and corrected for its size, with r²SCAN's changes of energy in a larger supercell of 115 atoms", "program": "Our DFT code, after the semilocal runs in VASP 6.6.1, with our own scripts for the search, the relaxations and the size correction", "known_error": "As it's run here, against 45 measured levels of 3d metals on a site (19 in Si or Ge), this method was 0.18 eV off on average, or 16% of the gap (101% at worst), where guessing mid-gap is 24% off. Any that it didn't find in the gap (7) count as at its edge. That missed our pass mark, since it often mistook the change from one guest to another. As it's run here, 30 levels of 3d metals were 0.18 eV from measured ones on average, or 21% of their mean depth. Any that it didn't find in the gap (5) count as at its edge. The tests of the method as it's run here weren't blind: the calculation, and our rules for which values count, were refined after results on those cases had been seen, though nothing was fitted to them."}, "values": {"host_band_gap_eV": 3.12, "stable_charges": null, "transition_levels": [{"charges": "+1/-1", "above_valence_band_eV": null, "below_conduction_band_eV": null}, {"charges": "-1/-2", "above_valence_band_eV": 0.22, "below_conduction_band_eV": 2.9}, {"charges": "-2/-3", "above_valence_band_eV": 2.32, "below_conduction_band_eV": 0.79}], "capture_of_a_carrier": {"charge_before": -3, "captures": "hole", "zero_phonon_line_eV": 2.32, "relaxation_energy_eV": 1.23, "mean_phonon_energy_meV": 51, "huang_rhys_factor": 24.1, "classical_barrier_to_nonradiative_capture_eV": 0.24, "emission_peak_if_radiative_eV": 1.09, "emission_width_at_300_K_eV": 0.68}}}, "DD-RSH-CAM": {"method": {"name": "DD-RSH-CAM supercell at one k-point, with the atoms relaxed from where r²SCAN left them after a search in PBEsol, and also from where the other hybrid did, and from its own state with a further hole, and corrected for its size, with r²SCAN's changes of energy in a larger supercell of 115 atoms", "program": "Our DFT code, after the semilocal runs in VASP 6.6.1, with our own scripts for the search, the relaxations and the size correction", "known_error": "As it's run here, against 42 measured levels of 3d metals on a site (19 in Si or Ge), this method was 0.23 eV off on average, or 19% of the gap (89% at worst), where guessing mid-gap is 24% off. Any that it didn't find in the gap (7) count as at its edge. That missed our pass mark, since it often mistook the change from one guest to another. It gave no value for 3 more. As it's run here, 27 levels of 3d metals were 0.44 eV from measured ones on average, or 51% of their mean depth. We count that as a miss. Any that it didn't find in the gap (7) count as at its edge. It gave no value for 3 more, which may be the harder ones. The tests of the method as it's run here weren't blind: the calculation, and our rules for which values count, were refined after results on those cases had been seen, though nothing was fitted to them."}, "values": {"host_band_gap_eV": 3.86, "stable_charges": null, "transition_levels": [{"charges": "+1/-1", "above_valence_band_eV": null, "below_conduction_band_eV": null}, {"charges": "-1/-2", "above_valence_band_eV": 0.74, "below_conduction_band_eV": 3.12}, {"charges": "-2/-3", "above_valence_band_eV": 3.38, "below_conduction_band_eV": 0.48}], "capture_of_a_carrier": {"charge_before": -1, "captures": "electron", "zero_phonon_line_eV": 3.12, "relaxation_energy_eV": 1.02, "mean_phonon_energy_meV": 40, "huang_rhys_factor": 25.3, "classical_barrier_to_nonradiative_capture_eV": 1.08, "emission_peak_if_radiative_eV": 2.1, "emission_width_at_300_K_eV": 0.59}}}}, "agreement": "This defect has no settled list of stable charges in r²SCAN, HSE06 or DD-RSH-CAM, so the functionals aren't compared on those, or on whether it has donor or acceptor levels. Of the levels that can be compared, (−2/−3) differs most: r²SCAN, HSE06 and DD-RSH-CAM put it 68%, 74% and 88% of the way up their gaps, and differ by 20% of the gap. Levels that aren't settled in r²SCAN, HSE06 and DD-RSH-CAM are left out of this comparison, and may differ more. These results aren't independent: the hybrids start from r²SCAN's structures and spins, from each other's, or from their own with a further hole, and try no other charge, and r²SCAN takes HSE06's band edges.", "formation_energy_from_the_elements_in_mid_gap": {"about": "The guest comes from its element at 0 K, and any atom that it replaces returns to its own, so no compound limits their chemical potentials. The Fermi level is in the middle of HSE06's gap, and each method has its own lowest charge there. The elements have r²SCAN's structures and magnetic orders in each method, but for weak moments and moves worth under 0.05 eV, and any change that r²SCAN found in a larger supercell is added in each, unless the notes on HSE06 say otherwise. Unless it's noted otherwise, the r²SCAN and rev-vdW-DF2 values are VASP's, shifted by our DFT code's difference from it on single points in r²SCAN. The HSE06 value comes from the same code and supercells as its levels, with no dispersion forces. The rev-vdW-DF2 value comes from single points in VASP on r²SCAN's structures and spins, at each charge within 0.5 eV of the lowest in r²SCAN. HSE06's and rev-vdW-DF2's formation energies haven't been checked against measurements.", "r²SCAN": {"program": "VASP, shifted towards our DFT code", "charge": -2, "energy_eV": 7.8}, "HSE06": {"no_value": "It isn't settled in this method."}, "rev-vdW-DF2": {"program": "VASP, shifted towards our DFT code", "charge": -2, "energy_eV": 7.6}, "agreement": {"on_the_sign": "they agree", "spread_eV": 0.2, "spread_as_percent_of_the_mean_size": 3}}, "explaining_quantities": {"about": "These are for the first supercell, and the charges that came out stable, except those whose energy is only an estimate. Each functional relaxes from the last one's structure, and stops once it's predicted to gain under 8 meV more (16 in r²SCAN, after its first step), so distances may be a few hundredths of an Å off its own minimum, or still the last one's. One k-point can split bonds that should be equal, by as much as 6% for a soft centre in a narrow gap, and so a splitting of that size doesn't show a real distortion. A guest's move off its site may be false too. Orbitals are Kohn–Sham ones at the supercell's one k-point, which misses the band edges, and count from that functional's own valence-band top with no correction for the cell's charge, so they aren't transition levels. The nearest atoms needn't all be bonded.", "host_band_edges_on_r²SCAN's_structure_with_the_mean_potentials_aligned": {"r²SCAN": {"valence_band_top_eV": 0.0, "conduction_band_bottom_eV": 2.14}, "HSE06": {"valence_band_top_eV": -0.37, "conduction_band_bottom_eV": 2.69}}, "host_static_permittivity_in_r²SCAN_principal_values": [16.8, 52.2, 52.2], "r²SCAN": {"moments_and_shares": "within VASP's atomic spheres", "nearest_atoms_of_the_replaced_atom_Å": {"O": [1.76, 1.97, 1.97, 1.97, 1.97]}, "by_charge": {"+1": {"is_settled": false, "nearest_atoms_Å": {"O": [1.93, 1.96, 1.96, 1.99, 2.02]}, "guest_off_its_site_Å": 0.1, "largest_move_of_a_host_atom_Å": 0.65, "the_cell's_moment_μB": 2, "moment_on_the_guest_μB": 0.9, "highest_filled_orbital": {"eV": -0.52, "percent_on_the_guest": 2}, "lowest_empty_orbital": {"eV": 0.18, "percent_on_the_guest": 44}}, "-1": {"is_settled": false, "nearest_atoms_Å": {"O": [1.93, 1.98, 1.98, 1.98, 1.98]}, "guest_off_its_site_Å": 0.04, "largest_move_of_a_host_atom_Å": 0.13, "the_cell's_moment_μB": 2, "moment_on_the_guest_μB": 0.91, "highest_filled_orbital": {"eV": -0.43, "percent_on_the_guest": 1}, "lowest_empty_orbital": {"eV": 0.38, "percent_on_the_guest": 48}}, "-2": {"is_settled": false, "no_atom_moved_in_this_functional": true, "nearest_atoms_Å": {"O": [1.99, 1.99, 2.0, 2.0, 2.22]}, "guest_off_its_site_Å": 0.04, "largest_move_of_a_host_atom_Å": 0.42, "the_cell's_moment_μB": 1, "moment_on_the_guest_μB": 0.66, "highest_filled_orbital": {"eV": 0.06, "percent_on_the_guest": 60}, "lowest_empty_orbital": {"eV": 1.27, "percent_on_the_guest": 66}}, "-3": {"is_settled": false, "nearest_atoms_Å": {"O": [2.0, 2.14, 2.15, 2.16, 2.18]}, "guest_off_its_site_Å": 0.28, "largest_move_of_a_host_atom_Å": 0.52, "the_cell's_moment_μB": 0, "highest_filled_orbital": {"eV": 1.55, "percent_on_the_guest": 81}, "lowest_empty_orbital": {"eV": 2.28, "percent_on_the_guest": 1}}}}, "HSE06": {"moments_and_shares": "Hirshfeld's and Voronoi's, in our DFT code", "nearest_atoms_of_the_replaced_atom_Å": {"O": [1.72, 1.98, 1.98, 1.98, 1.98]}, "by_charge": {"+1": {"is_settled": false, "nearest_atoms_Å": {"O": [1.94, 1.95, 1.95, 2.01, 2.04]}, "guest_off_its_site_Å": 0.13, "largest_move_of_a_host_atom_Å": 0.75, "the_cell's_moment_μB": 2, "moment_on_the_guest_μB": 0.99, "highest_filled_orbital": {"eV": -0.55, "percent_on_the_guest": 1}, "lowest_empty_orbital": {"eV": 0.87, "percent_on_the_guest": 33}}, "-1": {"is_settled": false, "nearest_atoms_Å": {"O": [1.91, 1.98, 1.98, 1.99, 1.99]}, "guest_off_its_site_Å": 0.06, "largest_move_of_a_host_atom_Å": 0.13, "the_cell's_moment_μB": 2, "moment_on_the_guest_μB": 1.0, "highest_filled_orbital": {"eV": -0.49, "percent_on_the_guest": 0}, "lowest_empty_orbital": {"eV": 1.12, "percent_on_the_guest": 37}}, "-2": {"is_settled": false, "nearest_atoms_Å": {"O": [2.01, 2.01, 2.02, 2.02, 2.19]}, "guest_off_its_site_Å": 0.03, "largest_move_of_a_host_atom_Å": 0.44, "the_cell's_moment_μB": 1, "moment_on_the_guest_μB": 0.77, "highest_filled_orbital": {"eV": -0.53, "percent_on_the_guest": 0}, "lowest_empty_orbital": {"eV": 2.76, "percent_on_the_guest": 67}}, "-3": {"is_settled": false, "nearest_atoms_Å": {"O": [2.0, 2.2, 2.21, 2.23, 2.25]}, "guest_off_its_site_Å": 0.32, "largest_move_of_a_host_atom_Å": 0.6, "the_cell's_moment_μB": 0, "highest_filled_orbital": {"eV": 0.86, "percent_on_the_guest": 76}, "lowest_empty_orbital": {"eV": 3.27, "percent_on_the_guest": 0}}}}, "DD-RSH-CAM": {"moments_and_shares": "Hirshfeld's and Voronoi's, in our DFT code", "nearest_atoms_of_the_replaced_atom_Å": {"O": [1.71, 1.98, 1.98, 1.98, 1.98]}, "by_charge": {"+1": {"is_settled": false, "nearest_atoms_Å": {"O": [2.01, 2.01, 2.02, 2.03, 2.2]}, "guest_off_its_site_Å": 0.22, "largest_move_of_a_host_atom_Å": 0.9, "the_cell's_moment_μB": 2, "moment_on_the_guest_μB": 0.88, "highest_filled_orbital": {"eV": -0.53, "percent_on_the_guest": 0}, "lowest_empty_orbital": {"eV": 2.13, "percent_on_the_guest": 1}}, "-1": {"is_settled": false, "nearest_atoms_Å": {"O": [2.03, 2.03, 2.03, 2.03, 2.15]}, "guest_off_its_site_Å": 0.11, "largest_move_of_a_host_atom_Å": 0.33, "the_cell's_moment_μB": 2, "moment_on_the_guest_μB": 0.88, "highest_filled_orbital": {"eV": -0.53, "percent_on_the_guest": 0}, "lowest_empty_orbital": {"eV": 2.1, "percent_on_the_guest": 1}}, "-2": {"is_settled": false, "nearest_atoms_Å": {"O": [2.04, 2.04, 2.05, 2.05, 2.16]}, "guest_off_its_site_Å": 0.01, "largest_move_of_a_host_atom_Å": 0.45, "the_cell's_moment_μB": 1, "moment_on_the_guest_μB": 0.88, "highest_filled_orbital": {"eV": -0.51, "percent_on_the_guest": 0}, "lowest_empty_orbital": {"eV": 3.95, "percent_on_the_guest": 0}}, "-3": {"is_settled": false, "nearest_atoms_Å": {"O": [2.02, 2.22, 2.23, 2.24, 2.26]}, "guest_off_its_site_Å": 0.3, "largest_move_of_a_host_atom_Å": 0.61, "the_cell's_moment_μB": 0, "highest_filled_orbital": {"eV": 0.08, "percent_on_the_guest": 66}, "lowest_empty_orbital": {"eV": 3.98, "percent_on_the_guest": 0}}}}}, "structure": {"host": {"relaxed_in": "r²SCAN", "relaxed_by": "our DFT code", "cell": {"a": 3.842, "c": 4.483}, "sites": [["Pb", "1a", 0, 0, 0], ["Ti", "1b", 0.5, 0.5, 0.4515], ["O", "1b", 0.5, 0.5, 0.8398], ["O", "2c", 0.5, 0, 0.3487]], "starting_structure": "a measured one from the Crystallography Open Database"}, "defect_in_r²SCAN": {"supercell_vectors_Å": [[7.685, -3.842, 4.483], [3.842, 7.685, -4.483], [-3.842, 7.685, 4.483]], "the_16_nearest_atoms_from_the_guest_by_charge_Å": {"+1, not settled": [["O", -0.41, -0.4, 1.85], ["O", 0.03, -1.88, -0.54], ["O", -1.87, 0.05, -0.57], ["O", 1.96, 0.03, -0.32], ["O", 0.06, 1.99, -0.32], ["O", 0.09, 0.06, -2.77], ["Pb", 1.95, -1.81, -1.98], ["Pb", 1.91, 1.92, -1.91], ["Pb", -1.79, -1.8, -2.14], ["Pb", -1.85, 1.94, -1.99], ["Pb", 1.91, -1.86, 2.47], ["Pb", -1.86, 1.92, 2.48], ["Ti", 0.02, -3.72, 0.01], ["Ti", -3.72, 0.03, -0.02], ["Pb", -1.86, -1.89, 2.68], ["Pb", 1.99, 2.0, 2.52]], "-1, not settled": [["O", 0.0, -0.02, 1.93], ["O", -1.94, -0.01, -0.41], ["O", 0.0, 1.94, -0.4], ["O", 1.94, 0.0, -0.4], ["O", 0.0, -1.94, -0.41], ["O", 0.01, -0.01, -2.76], ["Pb", -1.88, 1.88, -1.96], ["Pb", 1.88, 1.89, -1.96], ["Pb", 1.87, -1.89, -1.96], ["Pb", -1.88, -1.89, -1.96], ["Pb", -1.85, -1.86, 2.43], ["Pb", 1.86, 1.86, 2.43], ["Pb", 1.87, -1.87, 2.44], ["Pb", -1.87, 1.88, 2.44], ["Ti", 3.84, 0.0, 0.05], ["Ti", -3.84, 0.01, 0.03]], "-2, not settled": [["O", -1.95, 0.0, -0.41], ["O", 1.96, 0.0, -0.38], ["O", 0.0, -1.96, -0.4], ["O", 0.0, 1.96, -0.39], ["O", 0.0, -0.01, 2.22], ["O", 0.02, 0.0, -2.82], ["Pb", -1.86, 1.88, -1.95], ["Pb", 1.86, -1.88, -1.95], ["Pb", 1.87, 1.89, -1.94], ["Pb", -1.87, -1.88, -1.97], ["Pb", 1.81, 1.81, 2.42], ["Pb", -1.8, -1.81, 2.45], ["Pb", 1.83, -1.82, 2.45], ["Pb", -1.83, 1.84, 2.45], ["Ti", -3.83, 0.02, 0.02], ["Ti", 3.83, 0.0, 0.04]], "-3, not settled": [["O", 0.02, 0.03, 2.0], ["O", -2.0, 0.01, -0.76], ["O", 0.01, -2.01, -0.75], ["O", 2.04, 0.02, -0.72], ["O", 0.01, 2.05, -0.74], ["O", 0.03, 0.03, -3.11], ["Pb", -1.81, -1.82, 2.14], ["Pb", 1.83, 1.83, 2.13], ["Pb", -1.83, 1.87, 2.14], ["Pb", 1.86, -1.83, 2.15], ["Pb", 1.85, -1.82, -2.21], ["Pb", -1.82, 1.86, -2.22], ["Pb", -1.83, -1.83, -2.24], ["Pb", 1.85, 1.87, -2.21], ["Ti", -3.82, 0.03, -0.29], ["Ti", 0.03, -3.83, -0.27]]}}}, "notes": {"on all the methods": ["Charges from +1 to −3 were calculated, in a supercell of 60 atoms whose images lie 9.7 Å apart. There, at one mean-value k-point, away from Γ, VASP relaxed 45 defect structures with PBEsol, and then, with r²SCAN, the best at each charge that the defect held. A relaxation stops, often at its first step in the second functional, once it is predicted to gain under 4 meV more in the first or 8 meV in the second (16 after its first step), and that gain is counted. One that runs out of steps may have up to 50 meV left. The size correction (after Kumagai and Oba) uses a static permittivity of 17 to 52 by axis. Of the structures in PBEsol, 20 began from random distortions, at charges of +1, 0, −1, −2 and −3. Where PBEsol left other forms near the best there, the lowest few were relaxed in r²SCAN too. Last, three in PBEsol began from the best structure of a nearby charge. That stage found no clearly lower state that is counted. Since the first supercell's size can decide between close structures, three more of them, at a charge of −3, were relaxed in r²SCAN in a larger one too. No clearly lower state came of that.", "Only the nearest neighbours are listed, so longer bonds may be left out.", "Every value leaves out spin–orbit coupling, which in r²SCAN narrows the host's gap by 0.02 eV (1%).", "The host was relaxed with its symmetry kept. On a coarser k-mesh that both codes took, VASP's gap with the supercell's PAW files differs from our DFT code's in HSE06 by −0.065 eV (−2.1%), and in DD-RSH-CAM by −0.062 eV (−1.7%). The conduction-band bottom is set by our DFT code's gap, so depths below it from VASP's cells would change by as much against VASP's own.", "DD-RSH-CAM's share of exact exchange comes from the electronic permittivity in r²SCAN, and wasn't made self-consistent. Fitted to the screening in the random-phase approximation on r²SCAN's bands, its inverse range is 1.40 Å⁻¹.", "The search can still miss a lower structure. In 91 settled defects of a random sample, twelve further random starting structures at each charge that they held lowered the least energy at some Fermi level by over 0.1 eV in 11, in r²SCAN's first supercell. The median of those falls was 0.4 eV (17% of the gap), and the largest 1.9 eV. Counting unstable charges too, 27 of 424 states fell by over 0.1 eV. This record's values include no such further random structures.", "To scale any error here, 0.1 eV is 3.3% of this crystal's gap in HSE06. The tests and other runs of ours that the methods' notes cite mostly used earlier builds of the programs."], "on r²SCAN": ["Aligned by the mean electrostatic potential, HSE06's valence-band top lies 0.37 eV below r²SCAN's, and its conduction-band bottom 0.55 eV above r²SCAN's, whose gap is 2.14 eV with the supercell's settings. Unless it is said below, a deep level stays put while those edges move, so its depth changes by that edge's shift.", "With r²SCAN, VASP also relaxed the states that are stable or nearly so in a larger supercell, of 115 atoms whose images lie 12.2 Å apart, and corrected them likewise. That changed their energies by −0.03 eV at +1, −0.17 eV at 0, +0.01 eV at −1, +0.06 eV at −2 and +0.13 eV at −3. The results include those changes, while the structures and the relaxation that follows a capture are the first cell's. Any other charge takes the change of the nearest one that was repeated. Counting from the valence-band top, the first cell alone gave (+1/−1) unsettled at 0.17 eV; (−1/−2) at 0.64 eV; (−2/−3) at 2.01 eV.", "The level (0/−1) isn't given: a further hole may well be held like the one before it, but this method can't show how deeply.", "At a charge of −3, it has 5 O at 2.00 to 2.18 Å, where Ti had 5 O at 1.74 to 1.98 Å, and lies 0.3 Å off the site. At a charge of −2, with one unpaired electron and 65% of the atoms' spin on one Cu, it has 5 O at 1.99 to 2.22 Å, where Ti had 5 O at 1.74 to 1.98 Å. At a charge of −1, with two unpaired electrons and 47% of the atoms' spin on one Cu, it has 5 O at 1.93 to 1.98 Å, where Ti had 5 O at 1.74 to 1.98 Å. At a charge of +1, with two unpaired electrons and 47% of the atoms' spin on one Cu, it has 5 O at 1.93 to 2.02 Å, where Ti had 5 O at 1.74 to 1.98 Å.", "At a charge of −3 the defect can capture a hole from the valence-band top, which frees 2.08 eV. The atoms then move, by 3.1 amu^½ Å in mass-weighted distance, and give 0.85 eV to phonons, so the emission peaks at 1.24 eV. Of that relaxation, 0.24 eV is the correction for the cell's size, mostly for the ions' polarisation beyond it. The motion and its forces are only those within the cell. By the forces that set off that motion, the phonons' mean energy is 53 meV, and so the Huang–Rhys factor is 16. That makes the band 0.50 eV wide at half its height in the cold, and 0.57 eV at 300 K. The two states' parabolas cross 0.45 eV up, which is the classical barrier to capture without light. Any error in HSE06's gap passes into these energies. Stiff modes rule the phonons' mean energy, so the Huang–Rhys factor is a lower bound. This isn't the light of a transition within Cu's own d or f shells, which wasn't calculated. In our tests of an earlier version of this method in GaN, emission peaks were 0.15 to 0.9 eV too low, or 4 to 26% of its gap.", "Where Cu has a partly filled d or f shell, its levels are less sure, since r²SCAN misplaces such a shell.", "These further numbers aren't settled. By r²SCAN's own states, at +1, 0, −1, −2 and −3, (0/−1) lies 0.12 eV inside the valence band. A carrier in a wide orbital is counted from its band edge there, and moves with it from r²SCAN to HSE06. The energy of so spread a hole depends on the cell. At its one k-point, the perfect crystal's highest filled level lies 0.51 eV below the valence-band top.", "At a charge of +1, but for the move of the valence-band top to HSE06's, holes are bound hardly more deeply than in the perfect crystal, if at all, and may lie on the host. So that charge isn't counted. Whether a charge more positive than 0 is stable isn't known, since that turns on an energy that this method can't give.", "These numbers aren't settled, and are only for information. The charges that came out stable are +1, −1, −2 and −3. With the Fermi level at the valence-band top, the formation energy came out at 2.21 eV at a charge of +1 and 2.58 eV or less at 0. A bound isn't a run's energy, but that of the next charge with a weakly bound carrier added. Counted from the valence-band top, the runs put the level (+1/−1) at 0.19 eV.", "O₂ is taken as no richer than at 1000 K and 1 bar, and all else is at 0 K. With the Fermi level less than 1.42 eV below the conduction-band bottom its energy is below zero, so it would form until it had pushed the Fermi level back.", "In such a compound of Pb and Ti, HSE06's gap may be too wide as well as too narrow, and the levels' depths err with it. The edges' error also passes into the formation energies of charged states, and of those with a shallow or localised carrier.", "The chemical potentials rest on energies at 0 K in r²SCAN, by our DFT code, of the elements, the host and any competing phases, each relaxed within its symmetry and searched for lower magnetic states in small cells. Those phases were picked from lists of known and predicted crystals by earlier calculations and learned potentials' estimates, so one may have been missed. Unmeasured cells that seem to be only the host with a little of the guest weren't counted."], "on HSE06": ["Our DFT code then relaxed the perfect cell and eight of the defect's structures in HSE06, on the same lattice. The perfect cell's atoms moved by up to 0.04 Å, which gained 0.22 eV, and the defect's structures were given the same moves beforehand. The valence-band top and the gap of 3.12 eV are HSE06's by our DFT code for the crystal's own cell, whose atoms were relaxed likewise, but on a k-mesh and with its symmetry kept. That widened the gap by 0.06 eV.", "The study in r²SCAN has these doubts. At a charge of +1, but for the move of the valence-band top to HSE06's, holes are bound hardly more deeply than in the perfect crystal, if at all, and may lie on the host. So that charge isn't counted. Whether a charge more positive than 0 is stable isn't known, since that turns on an energy that this method can't give. The hybrid started only from its structures and what those became in the other hybrid, so a level beside a charge of +1 isn't settled here either.", "At each structure's end our DFT code searched for a lower electronic state, with the net spin free. The atoms were held in that search, so it can miss a state that is lower only once they have moved. For the states that count it found none more than 0.03 eV lower.", "At a charge of +1 the defect was also relaxed from the structure and spin that it first had in DD-RSH-CAM, which gave no clearly lower state that it holds tightly. At a charge of 0 the defect was also relaxed from the structure and spin that it first had in DD-RSH-CAM, which gave no clearly lower state that it holds tightly. At a charge of −1 the defect was also relaxed from the structure and spin that it first had in DD-RSH-CAM, which gave no clearly lower state that it holds tightly.", "With r²SCAN, VASP also relaxed the states that are stable or nearly so in a larger supercell, of 115 atoms whose images lie 12.2 Å apart, and corrected them likewise. That changed their energies by −0.03 eV at +1, −0.17 eV at 0, +0.01 eV at −1, +0.06 eV at −2 and +0.13 eV at −3. HSE06 wasn't run in that cell, and its energies at those charges are given the same changes. Any other charge takes the change of the nearest one that was repeated.", "As the Fermi level rises through the gap, the defect's charge seems to go from +1 to −1, then −2, then −3. (+1/−1) isn't settled, and came out 0.15 eV above the valence-band top and 2.96 eV below the conduction-band bottom. It takes more than one electron at once, but there the charge 0 lies 0.02 eV higher, so near that a negative U isn't shown. (−1/−2) lies 0.22 eV above the valence-band top and 2.90 eV below the conduction-band bottom. (−2/−3) lies 2.32 eV above the valence-band top and 0.79 eV below the conduction-band bottom.", "Counting from the valence-band top, the study from r²SCAN's energies, in HSE06's gap of 3.06 eV on r²SCAN's structure, has (+1/−1) unsettled at 0.19 eV; (−1/−2) at 0.69 eV; (−2/−3) at 2.08 eV. Not all of that study's levels are settled.", "At a charge of −3, it has 5 O at 2.00 to 2.25 Å, where Ti had 5 O at 1.70 to 1.98 Å, and lies 0.3 Å off the site. At a charge of −2, with one unpaired electron and 75% of the atoms' spin on one Cu, it has 5 O at 2.01 to 2.19 Å, where Ti had 5 O at 1.70 to 1.98 Å. At a charge of −1, with two unpaired electrons and 71% of the atoms' spin on one Cu and one O, it has 5 O at 1.91 to 1.99 Å, where Ti had 5 O at 1.70 to 1.98 Å. At a charge of +1, with two unpaired electrons and 69% of the atoms' spin on one Cu and one O, it has 5 O at 1.94 to 2.04 Å, where Ti had 5 O at 1.70 to 1.98 Å, and 2 O atoms have moved 0.6 to 0.8 Å off their sites.", "The defect's own relaxation in HSE06 gained 0.08 eV at +1, 0.05 eV at 0, 0.01 eV at −1, 0.02 eV at −2 and 0.09 eV at −3.", "At a charge of −3 the defect can capture a hole from the valence-band top, which frees 2.32 eV. The atoms then move, by 3.2 amu^½ Å in mass-weighted distance, and give 1.23 eV to phonons, so the emission peaks at 1.09 eV. Of that relaxation, 0.33 eV is the correction for the cell's size, mostly for the ions' polarisation beyond it. The motion and its forces are only those within the cell. By the forces that set off that motion, the phonons' mean energy is 51 meV, and so the Huang–Rhys factor is 24. That makes the band 0.59 eV wide at half its height in the cold, and 0.68 eV at 300 K. The two states' parabolas cross 0.24 eV up, which is the classical barrier to capture without light. Any error in HSE06's gap passes into these energies. Stiff modes rule the phonons' mean energy, so the Huang–Rhys factor is a lower bound. This isn't the light of a transition within Cu's own d or f shells, which wasn't calculated. This hybrid's light, as it's calculated here, wasn't checked against measurement.", "Where Cu has a partly filled d or f shell, its levels are less sure, since its starting structures and spins come from semilocal functionals, and a hybrid too can misplace such a shell.", "In such a compound of Pb and Ti, HSE06's gap may be too wide as well as too narrow, and the levels' depths err with it.", "The search can miss holes that are trapped on separate anions, and the hybrid was given a further start for them only where its notes say so, on one choice of atoms. So a state with several holes may lie lower than any here, by some tenths of an eV or more, which would move or add levels on the valence band's side."], "on DD-RSH-CAM": ["Our DFT code then relaxed the perfect cell and nine of the defect's structures in DD-RSH-CAM, on the same lattice. The perfect cell's atoms moved by up to 0.05 Å, which gained 0.43 eV, and the defect's structures were given the same moves beforehand. The valence-band top and the gap of 3.86 eV are DD-RSH-CAM's by our DFT code for the crystal's own cell, whose atoms were relaxed likewise, but on a k-mesh and with its symmetry kept. That widened the gap by 0.10 eV. DD-RSH-CAM's share of exact exchange falls from 100% at short range to 17% at long range, which is the inverse of the crystal's electronic permittivity, and is half way between at 0.3 Å. Where a band edge is made of d levels whose shell isn't full, DD-RSH-CAM's gap can be far too wide: by 1 to 3 eV in the monoxides from MnO to NiO (Liu et al., 2020, J. Phys.: Condens. Matter 32, 015502). In our tests it is 0.7 eV too wide in TiO₂, whose shell is empty, and in LiCoO₂, whose cobalt has no moment, it is 6.5 eV where HSE06 gives 4.2.", "The study in r²SCAN has these doubts. At a charge of +1, but for the move of the valence-band top to HSE06's, holes are bound hardly more deeply than in the perfect crystal, if at all, and may lie on the host. So that charge isn't counted. Whether a charge more positive than 0 is stable isn't known, since that turns on an energy that this method can't give. But for a further hole, the hybrid started only from its structures and what those became in the other hybrid, so a level beside a charge of +1 isn't settled here either.", "At each structure's end our DFT code searched for a lower electronic state, with the net spin free. The atoms were held in that search, so it can miss a state that is lower only once they have moved. For the states that count it found none more than 0.03 eV lower.", "At a charge of +1 the defect was also relaxed from the structure and spin that it first had in HSE06, which gave no clearly lower state that it holds tightly. At a charge of 0 the defect was also relaxed from the structure and spin that it first had in HSE06, which gave the state that counts, whose gain on relaxing is from there. At a charge of −1 the defect was also relaxed from the structure and spin that it first had in HSE06, which gave no clearly lower state that it holds tightly. At a charge of 0 the defect was also relaxed from this hybrid's state at a charge of −1, with a further hole put on another O nearby, which gave no clearly lower state with that hole trapped.", "With r²SCAN, VASP also relaxed the states that are stable or nearly so in a larger supercell, of 115 atoms whose images lie 12.2 Å apart, and corrected them likewise. That changed their energies by −0.03 eV at +1, −0.17 eV at 0, +0.01 eV at −1, +0.06 eV at −2 and +0.13 eV at −3. DD-RSH-CAM wasn't run in that cell, and its energies at those charges are given the same changes. Any other charge takes the change of the nearest one that was repeated.", "As the Fermi level rises through the gap, the defect's charge seems to go from +1 to −1, then −2, then −3. (+1/−1) isn't settled, and came out 0.34 eV above the valence-band top and 3.52 eV below the conduction-band bottom. It takes more than one electron at once (negative U), and there the charge 0 lies 0.12 eV higher. (−1/−2) lies 0.74 eV above the valence-band top and 3.12 eV below the conduction-band bottom. (−2/−3) lies 3.38 eV above the valence-band top and 0.48 eV below the conduction-band bottom.", "Counting from the valence-band top, the study from r²SCAN's energies, in HSE06's gap of 3.1 eV, has (+1/−1) unsettled at 0.19 eV; (−1/−2) at 0.69 eV; (−2/−3) at 2.08 eV. That puts (−1/−2) 2.37 eV and (−2/−3) 0.97 eV below HSE06's conduction-band bottom. Not all of that study's levels are settled.", "At a charge of −3, it has 5 O at 2.02 to 2.26 Å, where Ti had 5 O at 1.69 to 1.98 Å, and lies 0.3 Å off the site. At a charge of −2, with one unpaired electron and 87% of the atoms' spin on one Cu, it has 5 O at 2.04 to 2.16 Å, where Ti had 5 O at 1.69 to 1.98 Å. At a charge of −1, with two unpaired electrons and 84% of the atoms' spin on one Cu and one O, it has 5 O at 2.03 to 2.15 Å, where Ti had 5 O at 1.69 to 1.98 Å. At a charge of +1, with two unpaired electrons and 87% of the atoms' spin on one O and one Cu, it has 5 O at 2.01 to 2.20 Å, where Ti had 5 O at 1.69 to 1.98 Å, and one O atom has moved 0.9 Å off its site.", "The defect's own relaxation in DD-RSH-CAM gained 0.66 eV at +1, 0.44 eV at 0, 0.65 eV at −1, 0.07 eV at −2 and 0.22 eV at −3.", "At a charge of −1 the defect can capture an electron from the conduction-band bottom, which frees 3.12 eV. The atoms then move, by 4.6 amu^½ Å in mass-weighted distance, and give 1.02 eV to phonons, so the emission peaks at 2.10 eV. Of that relaxation, 0.36 eV is the correction for the cell's size, mostly for the ions' polarisation beyond it. The motion and its forces are only those within the cell. By the forces that set off that motion, the phonons' mean energy is 40 meV, and so the Huang–Rhys factor is 25. That makes the band 0.48 eV wide at half its height in the cold, and 0.59 eV at 300 K. The two states' parabolas cross 1.1 eV up, which is the classical barrier to capture without light. Any error in DD-RSH-CAM's gap passes into these energies. Stiff modes rule the phonons' mean energy, so the Huang–Rhys factor is a lower bound. This isn't the light of a transition within Cu's own d or f shells, which wasn't calculated. This hybrid's light, as it's calculated here, wasn't checked against measurement.", "Where Cu has a partly filled d or f shell, its levels are less sure, since its starting structures and spins come from semilocal functionals, and a hybrid too can misplace such a shell.", "The search can miss holes that are trapped on separate anions, and the hybrid was given a further start for them only where its notes say so, on one choice of atoms. So a state with several holes may lie lower than any here, by some tenths of an eV or more, which would move or add levels on the valence band's side.", "A further hole began with its spin parallel to the others. "]}, "run_times": ["HSE06 single point, with a search for lower states, in our DFT code, 2 runs (60 atoms): 396 to 713 s each on 8 vCPUs (AMD EPYC).", "HSE06 relaxation, with a search for lower states, in our DFT code, 9 runs (60 atoms): 192 to 3,214 s each on 8 vCPUs (AMD EPYC, Intel Xeon).", "HSE06 band edges of the host in our DFT code (5 atoms): 8 s on 16 vCPUs (AMD EPYC).", "HSE06 relaxation of the host's own cell in our DFT code (5 atoms): 46 s on 8 vCPUs (Intel Xeon).", "HSE06 band edges of the host in our DFT code (5 atoms): 23 s on 8 vCPUs (Intel Xeon).", "DD-RSH-CAM single point, with a search for lower states, in our DFT code, 2 runs (60 atoms): 433 to 641 s each on 8 vCPUs (AMD EPYC, Intel Xeon).", "DD-RSH-CAM relaxation, with a search for lower states, in our DFT code, 10 runs (60 atoms): 430 to 12,952 s each on 8 vCPUs (AMD EPYC, Intel Xeon).", "DD-RSH-CAM band edges of the host in our DFT code (5 atoms): 13 s on 16 vCPUs (AMD EPYC).", "DD-RSH-CAM relaxation of the host's own cell in our DFT code (5 atoms): 74 s on 8 vCPUs (Intel Xeon).", "DD-RSH-CAM band edges of the host in our DFT code (5 atoms): 29 s on 8 vCPUs (AMD EPYC).", "HSE06 single point of a reference in our DFT code, 2 runs (1 to 2 atoms): 37 to 38 s each on 8 vCPUs (AMD EPYC).", "r²SCAN single point, with a search for lower states, in our DFT code, 5 runs (60 atoms): 57 to 165 s each on 8 vCPUs (AMD EPYC, Intel Xeon).", "r²SCAN single point of a reference in our DFT code, 2 runs (1 to 2 atoms): 4 to 6 s each on 8 vCPUs (AMD EPYC).", "G₀W₀ of the host in our DFT code (5 atoms): 7 s on 16 vCPUs (AMD EPYC).", "G₀W₀ of a doped supercell in our DFT code (60 atoms): 163 s on 16 vCPUs (Intel Xeon)."]}